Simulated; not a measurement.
{"formula": "KHg2RuBr8", "space_group": "P-1", "property": "relaxed structure and formation energy", "method": {"name": "r²SCAN+rVV10", "program": "dft", "known_error": "On layered crystals in our tests, it missed measured formation enthalpies by 0.08 eV per atom and volumes by 1.9% on average. Its competing phases and elements may have used any of our builds. Put on one zero, their energies agreed within 0.13 meV per atom in nine of ten, but about one magnetic run in fifty ended in another state."}, "notes": ["The values with spin–orbit coupling rest on a further run, with no atom moved and the spins started along c. All the others leave it out.", "The hull is built from a list of measured and predicted phases of these elements, in the same method. Most of those were relaxed by a learned potential and then loosely by DFT, which in a few left the potential's cell as it was.", "In our tests the cohesive energies of 22 transition metals missed by 0.4 eV per atom on average, and a compound carries its elements' errors in proportion.", "A label such as Br1 counts that element's sites, in the structure's order.", "The formation energy is relative to bcc K, solid Hg, hcp Ru and solid Br₂.", "Our list of phases has no other structure of this formula, so none was compared.", "Without a U, the gap in r²SCAN+rVV10 of a compound with moments on an open d shell can be several times too narrow.", "The magnetic orders were compared without spin–orbit coupling, which is strong on Ru, and can change which is lowest.", "r²SCAN+rVV10 can choose the wrong magnetic order, or give one to a crystal that really has none."], "caution": "Some of these results are doubtful; see the notes after them.", "structure": {"cell": {"a": 6.739, "b": 6.659, "c": 8.546, "alpha": 70.07, "beta": 82.57, "gamma": 80.19}, "sites": [["K", "1a", 0, 0, 0], ["Hg", "2i", 0.5041, 0.5753, 0.2265], ["Ru", "1g", 0, 0.5, 0.5], ["Br", "2i", 0.0709, 0.5151, 0.7766], ["Br", "2i", 0.1607, 0.8325, 0.3604], ["Br", "2i", 0.3389, 0.2811, 0.4878], ["Br", "2i", 0.462, 0.8016, 0.9143]], "relaxed_in": "r²SCAN+rVV10", "before_relaxation": {"source": "a calculated one from the Alexandria database", "space_group": "P-1", "cell": {"a": 6.877, "b": 7.385, "c": 9.165, "alpha": 66.93, "beta": 84.48, "gamma": 82.6}, "sites": [["K", "1a", 0, 0, 0], ["Hg", "2i", 0.4731, 0.5337, 0.2175], ["Ru", "1g", 0, 0.5, 0.5], ["Br", "2i", 0.1234, 0.4661, 0.7616], ["Br", "2i", 0.2055, 0.7816, 0.3532], ["Br", "2i", 0.2815, 0.2693, 0.4617], ["Br", "2i", 0.4386, 0.7888, 0.9192]]}}, "values": {"formation_energy_eV_per_atom": -0.718, "energy_above_hull_meV_per_atom": 26, "cohesive_energy_eV_per_atom": 2.46, "band_gap_eV": 0.48, "gap_is_direct": false, "least_direct_gap_eV": 0.57, "density_g_per_cm3": 5.53, "volume_Å3_per_atom": 29.52, "magnetic_order": "ferromagnetic", "kind_of_order_is_decided_in_this_method": false, "net_moment_μB_per_formula_unit": 1.0, "formation_energy_with_spin_orbit_eV_per_atom": -0.713, "band_gap_with_spin_orbit_eV": 0.47, "dimensions_of_bonding": 2, "is_polar": false, "nearest_neighbours_Å": {"Ru–Br": 2.49, "Hg–Br": 2.6, "K–Br": 3.16}, "neighbours": {"K": "6 Br (2 at 3.16, 2 at 3.26 and 2 at 3.39 Å)", "Hg": "6 Br at 2.60 to 3.26 Å [distorted HgBr₆ trigonal prism]", "Ru": "6 Br (2 at 2.49, 2 at 2.50 and 2 at 2.51 Å) [RuBr₆ octahedron]", "Br1 and Br2": "1 Ru at 2.49 to 2.51 Å, 1 Hg at 2.82 to 2.98 Å and 1 K at 3.16 to 3.39 Å", "Br3": "1 Ru at 2.50 Å and 2 Hg at 2.68 and 3.26 Å", "Br4": "2 Hg at 2.60 and 3.10 Å and 1 K at 3.26 Å"}, "shortest_distances_of_other_pairs_Å": {"Hg–Ru": 3.87}, "lowest_mixture_of_other_formulas": [{"formula": "KHgBr3", "space_group": "Pnma", "share_of_atoms": 0.417, "formation_energy_eV_per_atom": -1.136, "structure_is_by_analogy": true}, {"formula": "RuBr3", "space_group": "Pmmn", "share_of_atoms": 0.333, "formation_energy_eV_per_atom": -0.405, "structure_is_from": "the Materials Project"}, {"formula": "HgBr2", "space_group": "Cmc2_1", "share_of_atoms": 0.25, "formation_energy_eV_per_atom": -0.542, "structure_is_from": "the Materials Project"}], "energy_above_that_mixture_meV_per_atom": 26}, "notes_on_the_results": {"notes": ["DFT reaches this structure both by itself and after a learned potential has taken the relaxation's first steps. No distortion of lower symmetry was looked for, except any that an order of spins or orbitals brings, so the crystal may be unstable against one.", "Another state ties with parallel spins, which are shown by convention.", "The lowest orders that were compared lie within 1 meV per magnetic atom of each other, so in this method the crystal would order only below about 10 K, if at all, unless other pairs of spins couple more strongly.", "The crystal's relaxation moved far from the starting structure.", "Through its 6 Br, Hg shares edges with 2 Hg and 2 Ru. Through its 6 Br, Ru shares edges with 4 Hg. That count leaves out K.", "The strongest bonds, judged by their lengths, form layers, and the shortest contact between those is Hg–Br at 3.10 Å.", "The magnetic order is undecided, since the lowest states are too close to rank with confidence.", "The gap depends on the order: in r²SCAN+rVV10 and on the same k-points, another state, with opposed spins and no net moment, has a gap that is 0.18 eV wider.", "The band gap is indirect, from a point near k = (0.55, 0.32, 0.59) to the zone-boundary point k = (0, 0.5, 0.5). Both edges of the gap belong to the minority spin. The least direct gap within one spin lies at a point near k = (0.51, 0.34, 0.43). Here k is in the reciprocal axes of the conventional cell."]}, "run_times": {"relaxation_and_ground_state": ["The learned potential PET-MAD, first guess at the structure, which DFT may not use (12 atoms): 12 s on 4 vCPUs (Intel Xeon).", "r²SCAN+rVV10 single point, 22 runs (spin-polarised): from 11 s (12 atoms, 45 k-points, light settings) to 47 s (12 atoms, 144 k-points) on 16 vCPUs, summing to 7.7 min.", "r²SCAN+rVV10 single point (12 atoms, 45 k-points, light settings): 15 s on 4 vCPUs (Intel Xeon).", "r²SCAN+rVV10 relaxation, 6 runs (spin-polarised): from 13 s (12 atoms, 32 k-points, 2 steps) to 59 s (24 atoms, 72 k-points, 2 steps) on 16 vCPUs (Intel Xeon), summing to 3.4 min.", "r²SCAN+rVV10 single point with band energies, 4 runs (12 atoms, spin-polarised): from 9 s (45 k-points, bands at 20 k-points) to 53 s (144 k-points, bands at 30 k-points) on 16 vCPUs, summing to 2.5 min.", "r²SCAN+rVV10+SOC single point with band energies (12 atoms, 45 k-points, bands at 20 k-points): 59 s on 16 vCPUs (Intel Xeon).", "Together these used 3.9 vCPU-hours."]}}